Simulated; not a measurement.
{"step": "Mo(CH2CHCH2)Cp(CO)2* + H* → Mo(CH2CHCH2)(CO)2* + CpH*", "covered_by": "H*, 20 in the cell, or 11.4 a nm²", "abbreviations": {"CpH": "cyclopentadiene, C5H6", "Cp": "cyclopentadienyl, C5H5"}, "face": "Mo(110)", "about": "Part of a network of reactions for the thermal atomic layer deposition of Mo on itself. The slab was cut from the crystal at rev-vdW-DF2's lattice (a = 3.149 Å), and is 6.7 Å thick, with its lowest 50% of atoms held. In rev-vdW-DF2's tests of this slab with Cl, CO and an adatom, a finer k-mesh than the energies' moved an energy of adsorption by up to 0.03 eV (1.5%), a wider cell (where the site was the same) by 0.02 eV (0.8%), and more held layers by 0.02 eV (0.9%), where the percentages are of those energies' mean size. ", "method": "Plane-wave PAW DFT in our DFT code. rev-vdW-DF2 made the structures and vibrations, from starts that learned potentials proposed, and r²SCAN+rVV10, optB88-vdW and RPBE are single points on those structures. optB88-vdW is close kin to rev-vdW-DF2, so their agreement shows little. RPBE has no dispersion, so it binds large fragments too weakly, to the slab and to each other. A star marks what is adsorbed. Energies are electronic, with no zero-point energy unless they say so. PET-MAD ran with D3 dispersion. The slab is Mo100, with its lowest 50 atoms held, in a cell of 1.75 nm² by 25 Å, with a dipole correction. Its k-mesh is 2×2 shifted for structures and 3×3 for energies, which are extrapolated from a Gaussian smearing of 0.2 eV. Each energy had a search for lower electronic states. rev-vdW-DF2's also tested for a magnet, and the other methods have spin only where it found one. In a bond or a structure the slab's atoms are marked (s) and the layer's (l), and z is from the slab's highest atom under the layer alone. Atoms count as bonded within 1.22 times the sum of their covalent radii plus 0.1 Å, and hollows of different stacking aren't told apart. Wavenumbers are with the slab held still, so by the reduced mass the stretch of a bond to one of its atoms is too low, by up to about half where that atom is much the lighter. The layer is held still too, so the stretch of a heavy atom's bond to one of its light atoms can be several times too low. The layer's copies are spectators, and whatever the equation names is added to them. Every structure has that same count, which stay whole on the slab but are arranged anew, and its energy is taken against the layer alone, as its own search arranged it, which needn't be the lowest way. What is added can squeeze the spectators into the rest of a small cell, which can cost more than on a wide face at this coverage. Only a metal atom that is added, bare or in a complex, may bond to spectators, and not if one of its ligands is their like. Any other bond to one counts as another species, and so as another step. Whether such a layer would form, or last at a process's temperature, isn't tested here. Each reactant and product is at its lowest found, in a cell of its own with the whole layer. But Mo(CH2CHCH2)Cp(CO)2* was sought by landing the free molecule, so a lower form may lie behind a barrier. A path may pass through such a form, and the values still count from the given one.", "the_layer_alone_in_rev-vdW-DF2": {"copies_by_their_bonds": {"H to 3 Mo": 20}}, "search": "The learned potential PET-MAD began 64 scans, and refined the lowest. Another search began from a low pose of Mo(CH2CHCH2)Cp(CO)2* that DFT had relaxed. DFT tried only the lowest few paths, and a lower one may exist. Moves between sites, of the spectators too, are taken to be faster than the step.", "known_errors": ["Against 15 barriers of small molecules on Ru, Rh, Ir and NiAl, derived from measurements (three are those of functionals that match molecular beams, one of them RPBE), the mean absolute error was 0.41 eV (46% of the mean size) in rev-vdW-DF2, 0.50 (55%) in r²SCAN+rVV10, 0.35 (39%) in optB88-vdW and 0.16 (18%) in RPBE. On average rev-vdW-DF2 put the 7 from the gas 0.56 eV (77%) too low, the 5 splittings on the surface 0.29 eV (31%) too low and the 3 recombinations 0.28 eV (22%) too high. In rev-vdW-DF2, 29 differences between them of over 0.2 eV (0.87 on average) were 58% off, and 86% had the right sign. So rev-vdW-DF2 missed our pass mark (0.2 eV and 25%, with differences under 50% off and 85% right in sign). RPBE met it. Trends between faces are barely tested. No measured case had a halogen, a precursor or a large ligand, or was on Mo or a silicide.", "In all 26 whole reactions that were checked against tabulated enthalpies (of metal halides, carbonyls and RuO₄), all four methods put the way from the gaseous precursor to the film too far uphill, by a mean 1.6 to 1.9 eV a molecule (47% to 57% of the mean size). Their spread doesn't show this error, and how it's shared among the steps is unknown.", "That check is of clean faces. Among spectators only two values were checked, water's binding among O on Ru and CO's barrier to burning among O on Rh (with 0.44 of a layer, against the measured 0.5), and the mean absolute error was 0.18 eV (20% of the mean size) in rev-vdW-DF2, 0.33 (37%) in r²SCAN+rVV10, 0.18 (21%) in optB88-vdW and 0.27 (30%) in RPBE. These are too few for a pass.", "A lower arrangement may exist. A fragment that is no step's reactant has seldom had such a start.", "Of 161 random states and tops on covered faces, a search twice as long from another seed found one lower by over 0.1 eV for 29 (18%), by 1.12 eV at most, and only a higher one for 25. It found one for 1 of the 2 that had none.", "In 14 random cases with no spin in the narrower cells, VASP's r²SCAN+rVV10 gave the saddles' heights over their two ends within 0.008 eV of this program's on average (1.0% of their mean size), and 0.04 eV at worst."], "outcome": "On the lowest proposed path DFT couldn't converge this step's saddle, so the barrier is only an estimate, which may be too high or too low. The top is no stationary point: DFT relaxed it with its reacting coordinates held where PET-MAD's path was highest, and with springs on any other bond within the adsorbate that was about to part. ", "in_rev-vdW-DF2": {"apart": {"Mo(CH2CHCH2)Cp(CO)2*": "Mo to 4 Mo; C to 3 Mo (×3); H to 1 Mo; C to 1 Mo; C to 2 Mo; O to 1 Mo; O to 2 Mo", "H*": "H to 3 Mo"}, "at_the_top": {"bonds_to_the_slab_Å": {"Mo1–Mo(s)": [2.59, 2.82, 2.88], "C16–Mo(s)": [2.27], "H17–Mo(s)": [2.02], "C20–Mo(s)": [2.16, 2.36, 2.38], "O21–Mo(s)": [2.16, 2.25], "C22–Mo(s)": [2.08, 2.2, 2.37], "H24–Mo(s)": [1.91, 1.95, 1.97]}, "own_bonds_Å": {"Mo1–C2": 2.36, "Mo1–C5": 2.31, "C2–C5": 1.41, "Mo1–C7": 2.35, "C5–C7": 1.4, "C10–C12": 1.45, "C12–C14": 1.36, "C14–C16": 1.5, "C16–H17": 1.17, "C10–C18": 1.36, "C16–C18": 1.5, "Mo1–C20": 1.98, "C20–O21": 1.34, "Mo1–C22": 2.14, "Mo1–O23": 2.1, "C22–O23": 1.3}, "bader_charge_e": -2.2, "bader_charges_e": {"Mo1": 1.16, "C2": -0.21, "C5": -0.09, "C7": -0.18, "C10": -0.05, "C12": -0.04, "C14": -0.02, "C16": -0.29, "C18": -0.07, "C20": -0.18, "O21": -1.08, "C22": -0.08, "O23": -1.04}, "work_function_eV": {"the_layer_alone": 4.84, "with_it": 4.57}, "to_the_nearest_spectators_Å": ["H17–H(l) 2.00", "H17–H(l) 2.38", "O21–H(l) 2.45"]}}, "notes": ["Some of the clean face's values are from a cell of another width.", "The clean face's top is no saddle.", "The two faces' tops are bound in unlike ways, so their difference includes a change of path."], "doubts": ["Some of these results are doubtful; see the notes after them."], "notes_on_the_results": {"doubts": ["In rev-vdW-DF2 1 of 5 starts of Mo(CH2CHCH2)Cp(CO)2* didn't stay as they were. The lowest of those became MoCp(CO)2* + CH2CHCH2*, 0.17 eV above the given state, which may be short-lived.", "On PET-MAD 19 of 112 starts of Mo(CH2CHCH2)Cp(CO)2* on the clean face broke up, so it may split as it lands. Its state is only the lowest that stayed whole."]}, "run_times": ["a search for a fragment's layers with the learned potential PET-MAD (142 atoms): 2,122 s on 16 vCPUs (AMD EPYC).", "anneals by molecular dynamics, and relaxations with a learned potential, and not DFT (120 atoms): 104 s on one shared H100.", "relaxations with a learned potential, and not DFT (120 atoms): 1 s on one shared H100.", "rev-vdW-DF2 relaxation of a slab in our DFT code, 4 runs (120 atoms): 72 to 83 s each on 16 vCPUs (AMD EPYC).", "rev-vdW-DF2 single point on a slab in our DFT code, with a search for lower electronic states, 4 runs (120 to 144 atoms): 46 to 879 s each on 16 vCPUs (AMD EPYC).", "a search for a fragment's poses with the learned potential PET-MAD (123 atoms): 1,533 s on 16 vCPUs (AMD EPYC).", "a search for a step's saddles with the learned potential PET-MAD, 3 runs (124 to 144 atoms): 5,429 to 8,016 s each on 16 vCPUs (AMD EPYC).", "a search for a fragment's poses among spectators with the learned potential PET-MAD (143 atoms): 1,095 s on 16 vCPUs (AMD EPYC).", "rev-vdW-DF2 search for a saddle and its ends in our DFT code, with the learned potential PET-MAD choosing the steps, 2 runs (144 atoms): 3,596 to 20,268 s each on 16 vCPUs (AMD EPYC, Intel Xeon).", "r²SCAN+rVV10 single point on a slab in our DFT code, with a search for lower electronic states, 2 runs (120 to 144 atoms): 276 to 417 s each on 16 vCPUs (AMD EPYC).", "optB88-vdW single point on a slab in our DFT code, with a search for lower electronic states, 2 runs (120 to 144 atoms): 72 to 176 s each on 16 vCPUs (AMD EPYC, Intel Xeon).", "RPBE single point on a slab in our DFT code, with a search for lower electronic states, 2 runs (120 to 144 atoms): 81 to 101 s each on 16 vCPUs (AMD EPYC).", "rev-vdW-DF2 relaxation of a held top in our DFT code, with the learned potential PET-MAD choosing the steps (144 atoms): 347 s on 16 vCPUs (AMD EPYC).", "rev-vdW-DF2 force constants of an adsorbate by finite differences in our DFT code, 4 runs (144 atoms): 1,578 to 6,598 s each on 16 vCPUs (AMD EPYC, Intel Xeon)."]}